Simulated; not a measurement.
{"formula": "LaAuZn3", "space_group": "I4mm", "property": "electric field gradients and quadrupole couplings", "method": {"name": "r²SCAN", "program": "dft", "known_error": "These runs use's own PAW data, which differ from the ground state's."}, "notes": ["The gradients are for atoms at rest. Vzz is the tensor's principal value of largest size. A coupling is the size of eQVzz/h, for the isotope's tabulated quadrupole moment Q (Stone, IAEA, INDC(NDS)-0833, 2021). A site's number counts its element's sites in the structure's order.", "Spin–orbit coupling is left out, which can move the gradients at and beside Au. In our tests it moved some heavy elements' by next to nothing, and Bi's in Bi₂Se₃ by over half."], "caution": "Some of these results are doubtful; see the notes after them.", "structure": {"cell": {"a": 4.308, "c": 10.811}, "sites": [["La", "2a", 0, 0, 0], ["Au", "2a", 0, 0, 0.3838], ["Zn", "2a", 0, 0, 0.6217], ["Zn", "4b", 0, 0.5, 0.2442]], "relaxed_in": "r²SCAN", "starting_structure": "a calculated one from the Alexandria database"}, "values": {"sites": {"La": {"Vzz_1e21_V_per_m2": 8.25, "asymmetry": 0.0, "isotope": "139La", "quadrupole_coupling_size_MHz": 41.1, "highest_NQR_line_MHz": 8.81}, "Au": {"Vzz_1e21_V_per_m2": -6.8, "asymmetry": 0.0, "Vzz_axis": "along c (towards a neighbouring Zn)", "isotope": "197Au", "quadrupole_coupling_size_MHz": 89.9, "highest_NQR_line_MHz": 45.0}, "Zn1": {"Vzz_1e21_V_per_m2": -0.42, "asymmetry": 0.0, "isotope": "67Zn", "quadrupole_coupling_size_MHz": 1.25, "highest_NQR_line_MHz": 0.376}, "Zn2": {"Vzz_1e21_V_per_m2": -1.81, "asymmetry": 0.18, "isotope": "67Zn", "quadrupole_coupling_size_MHz": 5.35, "highest_NQR_line_MHz": 1.59}}}, "ground_state": {"method": "r²SCAN", "program": "dft", "energy_above_hull_meV_per_atom": 19, "magnetic_order": "none"}, "notes_on_the_results": {"notes": ["By Löwdin's projections in the DFT code, Au's d orbitals hold 9.69 electrons, and dxy + dx²−y² − (dxz + dyz)/2 − dz² is −0.02, with z along the axis of Vzz. These counts move charge from anions to cations, so they compare only between sites with like neighbours, and to about 0.03 electron. A positive imbalance makes Vzz more positive, but uneven p orbitals, which aren't counted, often outweigh it.", "The gradient at Au is less sure than the known error says. Those of linear gold(I) were 11 to 38% too small, and those of square-planar gold(III) up to 1.9 mm/s off, most of all where the measured one is near zero.", "At La, Zn1 and Zn2, a coarser mesh of k-points may change the gradient by up to a quarter, or by 0.04 × 10²¹ V/m² where it is small."]}, "run_times": {"this_property": ["r²SCAN single point with electric field gradients (5 atoms, 4,000 k-points): 26 s on 4 vCPUs (Intel Xeon).", "r²SCAN single point with electric field gradients on a coarser k-mesh as a check (5 atoms, 1,944 k-points): 36 s on 4 vCPUs (Intel Xeon).", "r²SCAN single point (5 atoms, 864 k-points): 19 s on 4 vCPUs (AMD EPYC).", "Together these used 5.4 vCPU-minutes."]}}